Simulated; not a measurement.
{"subject": "Segregation of Ni in place of Al to the coincidence interface of NiAl(110) with two sheets of graphene", "series": ["Guests in place of Al at the coincidence interface of NiAl(110) with two sheets of graphene, in which the guest changes", "Ni in place of Al at the interfaces of NiAl (CsCl type), in which the other material or the faces that meet changes"], "method": "Plane-wave PAW r²SCAN+rVV10, at a cutoff of 480 eV, with no spin–orbit coupling, zero-point energy or entropy. The periodic cell has 188 sites and one guest for every 1.04 nm² of the interface, 8.6 Å from its images. Its size is fixed, and its second interface, whose atoms are held, is 13.7 Å away across the NiAl. The learned potential PET-MAD proposed forms at the interface from 59 starts. r²SCAN+rVV10 relaxed 7 of those forms, mostly the likeliest to be lowest. The perfect crystal, in a cell of 128 sites, was searched likewise. A guest beside a vacancy wasn't tried, and a large one may lie lower there. Nor was it tried on the sites of the C or inside that, where it may lie lower. Relaxations ran to 0.015 eV/Å, looser than the program's default, on 5 k-points with a Gaussian smearing of 0.25 eV. Each energy is a single point on 29 k-points, at a smearing of 0.15 eV, with a search for lower electronic states, extrapolated to no smearing. In those the program solves a few k-points and interpolates to the rest, which isn't its default, and the search's trials take a coarser mesh. The other cells' meshes are about as dense. The other methods are such single points on r²SCAN+rVV10's lowest structures, scaled to their own volume of NiAl: rev-vdW-DF2 (390 eV, lengths × 1.0083) and RPBE+D4 (390 eV, lengths × 0.9979). Neighbours are an element's atoms up to 1.25 times as far as its nearest. A segregation energy is a form's energy less that of the guest's lowest form in the perfect crystal, so a negative one means that the interface binds it. Whether the guest would dissolve or precipitate isn't tested.", "known_errors": "In our tests on 6 cases at interfaces, twice the area moved the lowest segregation energy by 0.04 eV on average (8% of the mean size, and at most 0.11 eV), and the change in the work of separation by 0.07 eV on average (8% of the mean size, and at most 0.18 eV). Harder searches on other potentials found a form over 0.05 eV lower, in the bulk or at the interface, in none of 20 random cases, and on the faces in 4 of 20. None of those tests had a compound wire or SiO2. ", "lab_check": "Too few measurements could be compared to pass or fail our segregation energies at interfaces. Against the only one, a loosely measured enthalpy at Al's interface with Al₂O₃, r²SCAN bound the guest too weakly, by 57% of the measured size.", "clean_interface": {"method": "r²SCAN+rVV10", "surface_cells_of_wire_and_partner": [9, 20], "angle_between_their_shortest_lattice_vectors_deg": 30.0, "wire_strain_percent": 0, "partner_principal_strains_percent": [0.8, -1.2], "wire_thickness_A": 13.7, "partner_thickness_A": 7.0, "wire_atoms_in_a_full_layer": 18, "wire_atoms_added_at_the_interface": 0, "wires_outer_layers": [{"atoms": 18, "spacing_from_the_partners_first_layer_A": 3.64}], "pairs_across_the_interface": {"Al-C": {"shortest_A": 3.58}, "Ni-C": {"shortest_A": 3.73}}, "work_of_separation_J_m2": 0.39, "work_of_parting_one_layer_within_the_wire_J_m2": 4.08, "found_by": "learned potentials' searches over translations and the number of the wire's formula units, with the lowest forms relaxed in r²SCAN+rVV10. The orientation and termination were chosen, and the interface was kept sharp."}, "in_the_perfect_crystal": [{"form": "in place of Al", "r²SCAN+rVV10": {"site_without_the_guest": {"neighbours": "8 Ni at a mean 2.47 Å and 6 Al at a mean 2.86 Å", "Voronoi_volume_A3": 11.7}, "guest_to_neighbours_A": {"Ni": [2.49, 2.49, 2.49, 2.49, 2.49, 2.49, 2.49, 2.49], "Al": [2.8, 2.8, 2.8, 2.8, 2.8, 2.8]}, "guest_Voronoi_volume_A3": 11.6, "largest_move_of_the_host_A": 0.06, "guest_Bader_charge_e": -0.22, "guest_Hirshfeld_moment_muB": 0.0}, "rev-vdW-DF2": {"guest_Hirshfeld_moment_muB": 0.0}, "RPBE+D4": {"guest_Hirshfeld_moment_muB": 0.0}}], "at_the_interface": [{"form": "in place of Al, 3.8 Å from the plane", "such_places_per_nm2": 0.96, "r²SCAN+rVV10": {"site_without_the_guest": {"neighbours": "8 Ni at a mean 2.45 Å and 6 Al at a mean 2.88 Å", "Voronoi_volume_A3": 11.5}, "guest_to_neighbours_A": {"Ni": [2.4, 2.4, 2.46, 2.46, 2.48, 2.48, 2.48, 2.48], "Al": [2.77, 2.77, 2.83, 2.83, 2.88, 2.88]}, "guest_Voronoi_volume_A3": 11.3, "largest_move_of_the_host_A": 0.1, "guest_Bader_charge_e": -0.19, "guest_Hirshfeld_moment_muB": 0.0, "segregation_energy_eV": 0.06}, "rev-vdW-DF2": {"guest_Hirshfeld_moment_muB": 0.0}, "RPBE+D4": {"guest_Hirshfeld_moment_muB": 0.0}}, {"form": "in place of Al, 3.8 Å from the plane", "such_places_per_nm2": 0.96, "r²SCAN+rVV10": {"site_without_the_guest": {"neighbours": "8 Ni at a mean 2.45 Å and 6 Al at a mean 2.88 Å", "Voronoi_volume_A3": 11.5}, "guest_to_neighbours_A": {"Ni": [2.4, 2.4, 2.46, 2.46, 2.47, 2.47, 2.47, 2.47], "Al": [2.77, 2.77, 2.83, 2.83, 2.88, 2.89]}, "guest_Voronoi_volume_A3": 11.3, "largest_move_of_the_host_A": 0.08, "guest_Bader_charge_e": -0.19, "guest_Hirshfeld_moment_muB": 0.0, "segregation_energy_eV": 0.06}}, {"form": "in place of Al, 3.8 Å from the plane (the tightest site)", "such_places_per_nm2": 1.92, "r²SCAN+rVV10": {"site_without_the_guest": {"neighbours": "8 Ni at a mean 2.45 Å and 6 Al at a mean 2.88 Å", "Voronoi_volume_A3": 11.5}, "guest_to_neighbours_A": {"Ni": [2.4, 2.4, 2.46, 2.46, 2.47, 2.47, 2.48, 2.48], "Al": [2.77, 2.77, 2.83, 2.83, 2.88, 2.88]}, "guest_Voronoi_volume_A3": 11.3, "largest_move_of_the_host_A": 0.08, "guest_Bader_charge_e": -0.19, "guest_Hirshfeld_moment_muB": 0.0, "segregation_energy_eV": 0.06}}, {"form": "in place of Al, 3.8 Å from the plane", "such_places_per_nm2": 1.92, "r²SCAN+rVV10": {"site_without_the_guest": {"neighbours": "8 Ni at a mean 2.45 Å and 6 Al at a mean 2.88 Å", "Voronoi_volume_A3": 11.5}, "guest_to_neighbours_A": {"Ni": [2.4, 2.4, 2.46, 2.46, 2.47, 2.47, 2.48, 2.48], "Al": [2.77, 2.77, 2.83, 2.83, 2.88, 2.88]}, "guest_Voronoi_volume_A3": 11.3, "largest_move_of_the_host_A": 0.1, "guest_Bader_charge_e": -0.19, "guest_Hirshfeld_moment_muB": 0.0, "segregation_energy_eV": 0.06}}, {"form": "in place of Al, 3.8 Å from the plane", "such_places_per_nm2": 1.92, "r²SCAN+rVV10": {"site_without_the_guest": {"neighbours": "8 Ni at a mean 2.45 Å and 6 Al at a mean 2.88 Å", "Voronoi_volume_A3": 11.5}, "guest_to_neighbours_A": {"Ni": [2.4, 2.4, 2.46, 2.46, 2.47, 2.47, 2.47, 2.47], "Al": [2.77, 2.77, 2.83, 2.83, 2.88, 2.89]}, "guest_Voronoi_volume_A3": 11.3, "largest_move_of_the_host_A": 0.08, "guest_Bader_charge_e": -0.19, "guest_Hirshfeld_moment_muB": 0.0, "segregation_energy_eV": 0.06}}, {"form": "in place of Al, 3.8 Å from the plane", "such_places_per_nm2": 0.96, "r²SCAN+rVV10": {"site_without_the_guest": {"neighbours": "8 Ni at a mean 2.45 Å and 6 Al at a mean 2.88 Å", "Voronoi_volume_A3": 11.5}, "guest_to_neighbours_A": {"Ni": [2.4, 2.4, 2.46, 2.46, 2.47, 2.47, 2.47, 2.47], "Al": [2.77, 2.77, 2.83, 2.83, 2.88, 2.88]}, "guest_Voronoi_volume_A3": 11.3, "largest_move_of_the_host_A": 0.14, "guest_Bader_charge_e": -0.19, "guest_Hirshfeld_moment_muB": 0.0, "segregation_energy_eV": 0.06}}, {"form": "in place of Al, 1.7 Å from the plane (the roomiest site)", "such_places_per_nm2": 1.92, "r²SCAN+rVV10": {"site_without_the_guest": {"neighbours": "6 Ni at a mean 2.51 Å and 4 Al at a mean 2.88 Å", "Voronoi_volume_A3": 16.6}, "guest_to_neighbours_A": {"Ni": [2.44, 2.45, 2.49, 2.49, 2.49, 2.49], "Al": [2.77, 2.77, 2.78, 2.78]}, "guest_Voronoi_volume_A3": 15.7, "largest_move_of_the_host_A": 0.1, "guest_Bader_charge_e": -0.19, "guest_Hirshfeld_moment_muB": 0.27, "segregation_energy_eV": 0.52}}], "lowest_form": {"segregation_energy_eV": {"r²SCAN+rVV10": 0.06, "rev-vdW-DF2": 0.08, "RPBE+D4": 0.11}, "agreement": "The methods agree on the sign. In r²SCAN+rVV10, rev-vdW-DF2 and RPBE+D4 the guest prefers the bulk. They span 0.05 eV, or 45% of the largest."}, "cohesion": {"method": "The cell is parted between its two materials by 13 Å of vacuum, with a dipole correction, and relaxed. The change in the work of separation is the guest's energy on the faces less that in its lowest form at the interface (Rice and Wang's measure), so a positive one strengthens it and a negative one embrittles it. This is ideal brittle parting, with no plasticity, and it matters only as far as the guest gathers there. r²SCAN+rVV10 relaxed 2 of the potential's forms on the faces. The two materials stay joined at the cell's second interface.", "lab_check": "This sort missed its lab check, of the sign of a guest's effect on adhesion. With the guest in the lowest form that counted on either face, r²SCAN (in some cases r²SCAN+rVV10) had the right sign in 12 of 13 cases where it lowers a measured adhesion, and in 6 of 11 where it raises one (3 of 11 before we found values on oxides' faces unsound, and stopped counting them). With the guest kept on the wire's face those were 9 of 13 and 9 of 11. Most of the measurements are loose, and a bare face can be far more reactive than a real one.", "with_the_guest_on_the_face_of_the_wire": {"form": "in place of Al, 2.2 Å beneath the outermost plane of the face of NiAl", "r²SCAN+rVV10": {"site_without_the_guest": {"neighbours": "8 Ni at a mean 2.45 Å and 6 Al at a mean 2.88 Å", "Voronoi_volume_A3": 11.5}, "guest_to_neighbours_A": {"Ni": [2.39, 2.39, 2.46, 2.46, 2.47, 2.48, 2.48, 2.48], "Al": [2.77, 2.77, 2.83, 2.83, 2.89, 2.89]}, "guest_Voronoi_volume_A3": 11.3, "largest_move_of_the_host_A": 0.08, "guest_Bader_charge_e": -0.19, "guest_Hirshfeld_moment_muB": 0.0, "change_in_work_function_eV": -0.01, "segregation_energy_eV": 0.05}, "rev-vdW-DF2": {"guest_Hirshfeld_moment_muB": 0.0}, "RPBE+D4": {"guest_Hirshfeld_moment_muB": 0.0}, "change_in_work_of_separation_eV_per_guest": {"r²SCAN+rVV10": 0.0, "rev-vdW-DF2": 0.0, "RPBE+D4": -0.03}, "at_this_coverage": {"r²SCAN+rVV10": {"J_m2": 0.0, "percent_of_the_clean_work": 0.0}}, "agreement": "In r²SCAN+rVV10, rev-vdW-DF2 and RPBE+D4 the value is within 0.05 eV of zero."}, "with_the_guest_on_the_face_of_the_other_material": "No form there counted, so there's no value, though that parting may be the easier one."}, "structure": {"about": "The lowest form at the interface, relaxed in r²SCAN+rVV10, in Å, from the guest outwards. The interface is normal to z.", "cell": [[8.573, 0.0, 0.0], [0.0, 12.123, 0.0], [-4.121, 0.0, 20.717]], "atoms": "Ni 0.00 0.00 0.00; Ni 1.44 0.00 1.91; Ni -1.44 0.00 1.92; Ni -1.45 0.00 -1.99; Ni 1.45 0.00 -1.99; Ni -1.44 2.02 0.03; Ni -1.44 -2.02 0.03; Ni 1.44 2.02 0.03; Ni 1.44 -2.02 0.03; Al 0.00 -1.98 -1.94; Al 0.00 1.98 -1.94; Al -2.83 0.00 0.02; Al 2.83 0.00 0.02; Al 0.00 -1.99 2.08; Al 0.00 1.99 2.08; Al 0.00 0.00 -4.00; Al 2.86 -2.02 -1.98; Al -2.86 -2.02 -1.98; Al -2.86 2.02 -1.98; Al 2.86 2.02 -1.98; Al 0.00 -4.04 0.05; Al 0.00 4.04 0.05; Al 2.86 2.01 2.15; Al -2.85 -2.01 2.15; Al -2.86 2.01 2.15; Al 2.86 -2.01 2.15; Ni 1.42 -4.03 -1.96; Ni -1.42 -4.03 -1.96; Ni -1.42 4.03 -1.96; Ni 1.42 4.03 -1.96; Ni 1.42 -2.02 -4.00; Ni -1.42 -2.02 -4.00; Ni -4.29 0.00 1.94; Ni -1.42 2.02 -4.00; Ni 1.42 2.02 -4.00; Ni -1.42 4.04 1.97; Ni 1.42 4.04 1.97; Ni 1.42 -4.04 1.97; Ni -1.42 -4.04 1.97; Ni 4.29 0.00 -1.96; Ni -4.29 2.01 0.03; Ni -4.29 -2.01 0.03; Al -2.86 0.00 -3.99; Al 2.86 0.00 -3.99; Al -2.85 -4.03 0.06; Al 2.85 4.03 0.06; Al -2.85 4.03 0.06; Al 2.85 -4.03 0.06; Al 0.00 -4.04 -3.99; Al 0.00 4.04 -3.99; C 0.67 -1.18 5.69; C 1.39 0.03 5.69; C -0.76 -1.18 5.69; C 0.67 1.24 5.69; C -0.76 1.24 5.69; C -1.47 0.03 5.69; Ni 1.43 0.00 -6.01; Ni -1.43 0.00 -6.01; Ni -4.29 4.04 1.97; Ni -4.29 -4.04 1.97; Ni 4.29 -2.02 -4.02; Ni 4.29 -4.05 -1.96; Ni 4.29 2.02 -4.02; Ni 4.29 4.05 -1.96; Ni -1.43 6.06 0.03; Ni 1.43 -6.06 0.03; C 1.39 -2.39 5.70; C -1.47 -2.39 5.70; Al 0.00 -2.02 -6.02; C 2.81 0.03 5.70; Al 0.00 2.02 -6.02; Al -2.86 -4.04 -3.99; Al 2.86 -4.04 -3.99; C 1.39 2.46 5.70; Al 2.86 4.04 -3.99; Al -2.86 4.04 -3.99; Al 0.00 -6.06 -1.98; C -1.47 2.46 5.70; C -2.90 0.03 5.70; Al 0.00 -6.06 2.15; C 0.67 -3.61 5.70; C -0.76 -3.61 5.70; C 2.81 -2.39 5.70; C 0.67 3.67 5.70; C 2.81 2.46 5.70; C -0.76 3.67 5.70; C -2.90 -2.39 5.70; C -2.90 2.46 5.70; C -3.62 -1.18 5.70; C -3.62 1.24 5.70; Al -2.86 -2.02 -6.02; Al 2.86 -2.02 -6.02; Al -2.86 2.02 -6.02; Al 2.86 2.02 -6.02; Al -2.85 -6.06 -1.98; Al 2.85 -6.06 -1.98; Al -2.86 6.06 2.14; Al 2.86 6.06 2.15; Ni 1.43 -4.04 -6.00; Ni -1.43 -4.04 -6.00; Ni 1.43 4.04 -6.00; Ni -1.43 4.04 -6.00; Ni 4.29 0.00 -6.00; Ni 1.43 -6.06 -4.01; Ni -1.43 -6.06 -4.01; Ni -4.29 -6.06 0.03; C 1.39 -4.82 5.70; C -1.47 -4.82 5.70; C 1.39 4.88 5.70; C -1.47 4.88 5.70; C -3.62 -3.61 5.70; C -3.62 3.67 5.70; C -5.04 -1.18 5.70; C -5.04 1.24 5.70; C 2.81 -4.82 5.71; C -2.90 -4.82 5.71; C 2.81 4.88 5.71; C -2.90 4.88 5.71; Al 0.00 0.00 -8.12; Ni -1.43 -2.02 -7.94; Ni -1.43 2.02 -7.94; Ni 1.43 -2.02 -7.94; Ni 1.43 2.02 -7.94; C 0.67 -6.03 5.70; C -0.76 -6.03 5.70; Ni 4.29 -4.04 -6.00; Ni 4.29 4.04 -6.00; C -5.04 -3.61 5.70; Ni 4.29 -6.06 -4.00; C -5.04 3.67 5.70; Al 0.00 -6.06 -6.02; Al 2.86 0.00 -8.11; Al 2.86 -6.06 -6.02; Al -2.86 -6.06 -6.02; C -0.06 0.00 9.04; C -3.62 -6.03 5.71; Al 0.00 -4.04 -8.12; Al 0.00 4.04 -8.12; C 1.37 0.00 9.04; C -0.77 -1.21 9.04; C -0.77 1.21 9.04; Ni 4.29 -2.02 -7.94; Ni 4.29 2.02 -7.94; C 2.09 -1.21 9.04; C 2.09 1.22 9.04; C -0.06 -2.42 9.04; C -0.06 2.43 9.04; C -2.20 -1.21 9.04; C -2.20 1.21 9.04; C 1.37 -2.42 9.04; C 1.37 2.43 9.04; C -2.92 0.00 9.04; Al 2.86 -4.04 -8.12; Al 2.86 4.04 -8.12; C -5.04 -6.03 5.71; C -0.77 -3.63 9.05; C -0.77 3.64 9.05; C -2.92 -2.42 9.05; C -2.92 2.43 9.05; Al 5.72 0.00 -8.12; C 2.09 -3.63 9.04; C 2.09 3.64 9.04; C -2.20 -3.63 9.05; C -2.20 3.64 9.05; C -4.34 0.00 9.05; Ni -1.43 -6.06 -7.94; Ni 1.43 -6.06 -7.94; C -0.06 -4.85 9.05; C -0.06 4.85 9.05; C -4.34 -2.42 9.04; C -4.34 2.43 9.04; C 1.37 -4.85 9.05; C 1.37 4.85 9.05; C -5.06 -1.21 9.04; C -5.06 1.22 9.04; C -2.92 -4.85 9.05; C -2.92 4.85 9.05; Al 5.72 -4.04 -8.12; Al 5.72 4.04 -8.12; Ni 4.28 -6.06 -7.94; C -0.77 -6.06 9.05; C -5.06 -3.63 9.04; C -5.06 3.64 9.04; C 2.09 -6.06 9.04; C -2.20 -6.06 9.05; C -4.34 -4.85 9.05; C -4.34 4.85 9.05; C -5.06 -6.06 9.05"}, "run_times": ["r²SCAN+rVV10 stresses of the perfect crystal, for its lattice, in the DFT code (2 atoms): 11 s on 16 vCPUs (AMD EPYC).", "relaxations with the learned potential PET-MAD, which propose the guest's sites, 3 runs (128 to 188 atoms): 56 to 374 s each on 16 vCPUs (AMD EPYC, Intel Xeon).", "r²SCAN+rVV10 relaxation, 6 runs (128 to 188 atoms): 196 to 1,118 s each on 8 vCPUs (AMD EPYC, Intel Xeon).", "r²SCAN+rVV10 single point, with a search for lower electronic states, in the DFT code, 3 runs (128 to 188 atoms): 189 to 492 s each on 16 vCPUs (AMD EPYC).", "rev-vdW-DF2 stresses of the perfect crystal, for its lattice, in the DFT code (2 atoms): 11 s on 16 vCPUs (AMD EPYC).", "rev-vdW-DF2 single point, with a search for lower electronic states, in the DFT code, 4 runs (128 to 188 atoms): 84 to 549 s each on 16 vCPUs (AMD EPYC, Intel Xeon).", "RPBE+D4 stresses of the perfect crystal, for its lattice, in the DFT code (2 atoms): 8 s on 16 vCPUs (AMD EPYC).", "RPBE+D4 single point, with a search for lower electronic states, in the DFT code, 4 runs (128 to 188 atoms): 98 to 591 s each on 16 vCPUs (AMD EPYC, Intel Xeon).", "r²SCAN+rVV10 relaxation, 9 runs (188 atoms): 619 to 2,576 s each on 16 vCPUs (AMD EPYC, Intel Xeon).", "r²SCAN+rVV10 single point, with a search for lower electronic states, in the DFT code, 8 runs (188 atoms): 264 to 1,097 s each on 32 vCPUs (AMD EPYC, AMD EPYC 9755, Intel Xeon).", "rev-vdW-DF2 single point, with a search for lower electronic states, in the DFT code, 2 runs (188 atoms): 20 to 24 s each on one H200.", "RPBE+D4 single point, with a search for lower electronic states, in the DFT code, 2 runs (188 atoms): 18 to 23 s each on one H200.", "r²SCAN+rVV10 single point, with a search for lower electronic states, in the DFT code (188 atoms): 57 s on one H200."]}